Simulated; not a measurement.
{"formula": "CaMn2Al10", "space_group": "Cmcm", "property": "orbital make-up of the electronic states", "method": {"name": "r²SCAN, with Löwdin's projections of the states", "program": "our DFT code", "known_error": "In our tests on 61 crystals, our DFT code and VASP agreed within 0.05 eV on a centre and 1 point on a share nine times in ten, but another choice of orbitals often changes a share by 10 to 60% of itself, and typically moves a centre by 0.1 eV, or by 0.3 for an early metal's d and 0.7 for a metal's p."}, "notes": ["Our DFT code projects the states on free atoms' orbitals, made orthogonal by Löwdin's method, and our own script averages over energy, so counts and shares are approximate.", "A shell's centre is the mean energy of the middle 80% of its filled states, over all its element's atoms, and its marks are the means around their 10% and 90% points. Its count includes its share of the bonds, so a formally empty shell has one too.", "Energies are from the Fermi level, and states are counted down to −12 eV, or −17 for Al 3p. A shell may have gaps between its marks, so its centre is a mean and needn't be a level. Weight in a distant band can pull a mark far out, and the centre too.", "Densities of states are of both spins, and are converged to about 5%, except beside narrow peaks and in dips. Those at the Fermi level are averaged over about 0.1 eV, so beside a steep edge they take in its tail.", "The rest of the states lies in shells that aren't named, such as most elements' outer s, or in no orbital, as between the atoms. Most metals' empty p shells aren't projected on, so their neighbours' counts and shares take in part of that weight.", "The empty d shell of Ca is projected on for the shares, and not for the counts.", "The d shell of Ca is wide enough to take in part of the neighbours' states, so its weight at the Fermi level can be too high.", "The remaining notes are on the crystal's structure and ground state.", "r²SCAN can give a metal moments that are too large, or that the real one lacks, and can choose the wrong order."], "values": {"filled_shells": {"Mn 3d": {"electrons_per_atom": 6.0, "centre_eV": -2.21, "lower_mark_eV": -4.0, "upper_mark_eV": -0.6}, "Al 3p": {"electrons_per_atom": 2.3, "centre_eV": -3.84, "lower_mark_eV": -8.1, "upper_mark_eV": -0.8}}, "states_at_the_fermi_level_per_eV_per_atom": 0.39, "mean_states_per_eV_per_atom_in_ranges_from_the_fermi_level": {"−1.5 to 0 eV": 0.46, "−0.3 to 0 eV": 0.43, "0 to 0.3 eV": 0.36, "0 to 1.5 eV": 0.4}, "shares_at_the_fermi_level_percent": {"Al 3p": 43, "Mn 3d": 32, "Ca 3d": 7, "the rest": 19}, "states_at_the_fermi_level_per_eV_per_atom_of_its_element": {"Ca 3d": 0.33, "Mn 3d": 0.82, "Al 3p": 0.22}}, "structure": {"cell": {"a": 9.046, "b": 10.319, "c": 9.121}, "sites": [["Ca", "4c", 0, 0.1241, 0.25], ["Mn", "8d", 0.25, 0.25, 0], ["Al", "8e", 0.2299, 0, 0], ["Al", "8f", 0, 0.1578, 0.5982], ["Al", "8f", 0, 0.3765, 0.0445], ["Al", "8g", 0.1521, 0.6277, 0.25], ["Al", "8g", 0.2302, 0.3633, 0.25]], "relaxed_in": "r²SCAN", "starting_structure": "a calculated one from the Alexandria database"}, "ground_state": {"method": "r²SCAN", "program": "our DFT code", "energy_above_hull_meV_per_atom": 0, "magnetic_order": "antiferromagnetic"}, "notes_on_the_results": {"notes": ["Within 1.5 eV of the Fermi level the density of states, per eV and atom and averaged over about 0.1 eV, is highest (0.54) at +1.40 eV. Within 1.5 eV of the Fermi level it is lowest (0.30) at +0.80 eV."]}, "run_times": {"this_property": ["Our DFT code, r²SCAN single point with density of states, 2 runs (52 atoms, 4×4×4 k-mesh, 448-point k-mesh for the density of states, spin-polarised): 3.7 to 4.1 min each on 16 vCPUs (AMD EPYC).", "Of these, the runs added for the analysis of the shells (methods run: r²SCAN) used 66 vCPU-minutes.", "Of these, the runs added for the analysis of the Fermi level (methods run: r²SCAN) used 59 vCPU-minutes.", "A calculation may also rest on runs that weren't added for it."]}}